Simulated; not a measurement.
{"formula": "K2USb2Se6", "space_group": "C2/m", "property": "Bader charges", "method": {"name": "r²SCAN+rVV10, with Bader's analysis of the density", "program": "our DFT code", "known_error": "In our tests on over 100 crystals, our DFT code's and VASP's mean charges of an element differed by 0.01 e in the median, and by about 0.3 e at most, in perchlorates, where our DFT code's match a calculation with all the electrons."}, "notes": ["A Bader charge is not an oxidation state: in a salt it's usually smaller, and in an alloy it also counts how the atoms share the space.", "Our own script averages the atoms' charges, and gives any maximum of the density on a bond between two like atoms of a non-metal or metalloid to those atoms.", "The values leave out spin–orbit coupling.", "The remaining notes are on the crystal's structure and ground state.", "A partly filled 5f shell has several states in r²SCAN, and a calculation can end in one that is up to 0.1 eV per atom above the lowest, with another gap and another ranking of the magnetic orders.", "The ground state's moments on uranium are the spins alone, without the orbital moments that spin–orbit coupling brings. The real moments on uranium, and their order, may be quite different, or they may vanish.", "r²SCAN puts the filled 5f levels of uranium too high and the empty ones too low, so the real gap may be much wider than r²SCAN's.", "r²SCAN+rVV10 can choose the wrong magnetic order, or give one to a crystal that really has none."], "caution": "The crystal's structure or ground state is in some doubt; see the notes after the results.", "structure": {"cell": {"a": 7.205, "b": 12.511, "c": 8.058, "beta": 107.92}, "sites": [["K", "4g", 0, 0.1682, 0], ["U", "2c", 0, 0, 0.5], ["Sb", "4h", 0, 0.3299, 0.5], ["Se", "4i", 0.2564, 0, 0.2966], ["Se", "8j", 0.2354, 0.1661, 0.705]], "relaxed_in": "r²SCAN+rVV10", "starting_structure": "a calculated one from the Alexandria database"}, "values": {"mean_charges_e": {"K": 0.81, "U": 1.97, "Sb": 1.08, "Se": -0.96}, "mean_basin_volumes_Å3": {"K": 22.4, "U": 21.1, "Sb": 22.3, "Se": 37.7}}, "ground_state": {"method": "r²SCAN+rVV10", "program": "our DFT code", "energy_above_hull_meV_per_atom": 10, "magnetic_order": "antiferromagnetic"}, "notes_on_the_results": {"notes": ["The basins leave out 3% of the cell, where the density is under 0.001 electrons per bohr³.", "The remaining notes are on the crystal's structure and ground state.", "The spins lie 7.2 Å or more apart and hardly couple, so they would be paramagnetic at all but the lowest temperatures.", "In its magnetic order, a distortion shifts atoms by up to 0.02 Å, which is averaged out in the structure that is given.", "The ground state's band edges weren't searched for again with spin–orbit coupling, so its gap with that may be too wide."]}, "run_times": {"this_property": ["Our DFT code, r²SCAN+rVV10 single point with Bader charges (22 atoms, 72 k-points, spin-polarised): 15 min on 16 vCPUs (Intel Xeon)."]}}